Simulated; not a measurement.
{"formula": "BiUTiO6", "space_group": "P-31c", "property": "refractive index and optical absorption", "method": {"name": "r²SCAN+U by independent particles, moved to HSE06's gap, without excitons, local fields, phonons or spin–orbit coupling", "program": "dft", "known_error": "We have no test on magnets, and in our tests on 54 other crystals with direct gaps over 1.2 eV, it missed the refractive index measured below the gap by 3% on average."}, "notes": ["In a magnet one shift for all transitions is crude, and those within an ion's own shell, which colour many such crystals, are missing. With Bi and uranium, spin–orbit coupling could lower the edge by anything from almost nothing to about 1.2 eV, and no value from this spectrum is corrected for that. If p, d or f levels of Bi and uranium form a band edge, spin–orbit coupling mixes them, which can brighten a weak or forbidden transition, though not one that parity forbids. r²SCAN+U misplaces the f levels of uranium, so the transitions from or to them are unreliable.", "Spin–orbit coupling, which is left out, splits a partly filled f shell, and may change the gap and this spectrum markedly.", "The onsets share the error of HSE06's gap. We have no test on such magnets, and in our tests on four magnetic dioxides of actinides HSE06 missed the measured gap by 0.3 eV on average.", "Coordinates of k are in the reciprocal axes of the conventional cell.", "The remaining notes are on the crystal's structure and ground state.", "The ground state's moments on uranium are the spins alone, without the orbital moments that spin–orbit coupling brings. The real moments on uranium, and their order, may be quite different, or they may vanish.", "In our tests on UO₂, CeO₂ and CeF₃, the gap in r²SCAN+U was about 1 to 3 eV too narrow (against the measured gaps in Chen and Kaltsoyannis, J. Phys. Chem. C 126, 11426, 2022; Lukens et al., Chemical Science, 2023; and Itoh et al., Journal of Luminescence, 2009).", "With spin–orbit coupling a gap in r²SCAN+U is usually too narrow, so it needn't be nearer the real one than the gap without.", "r²SCAN+U can choose the wrong magnetic order, or give one to a crystal that really has none."], "caution": "The crystal's structure or ground state is in some doubt; see the notes after the results.", "values": {"refractive_index_at_long_wavelengths": 2.28, "electronic_permittivity": 5.19, "refractive_index_at_589_nm": 2.36, "refractive_index_at_589_nm_by_polarisation": {"across c": 2.41, "along c": 2.27}, "birefringence_at_long_wavelengths": 0.136, "birefringence_at_589_nm": 0.142, "abbe_number": 20, "onset_of_direct_absorption_at_1_per_μm_eV": 3.31, "onset_above_band_gap_eV": 0.3, "onset_of_direct_absorption_at_10_per_μm_eV": 4.3, "direct_absorption_at_589_nm_per_μm": 0, "efficiency_of_an_ideal_solar_cell_0.5_μm_thick_by_direct_absorption_percent": 1.3}, "structure": {"cell": {"a": 5.498, "c": 9.644}, "sites": [["Bi", "2b", 0, 0, 0], ["U", "2c", "1/3", "2/3", 0.25], ["Ti", "2d", "2/3", "1/3", 0.25], ["O", "12i", 0.0235, 0.3717, 0.6393]], "relaxed_in": "r²SCAN+U (U = 1 eV on uranium and 1.4 eV on Ti)", "starting_structure": "a calculated one from the Alexandria database"}, "ground_state": {"method": "r²SCAN+U", "program": "dft", "energy_above_hull_meV_per_atom": 49, "magnetic_order": "ferromagnetic", "kind_of_order_is_decided_in_this_method": false}, "notes_on_the_results": {"notes": ["Every transition is moved up by 1.16 eV, which makes the least direct gap 3.16 eV, as in HSE06. The band gap in HSE06 is 3.00 eV, and without phonons nothing is absorbed between the two.", "The transition across r²SCAN+U's least direct gap, at a point near k = (0.65, −0.31, 0.34), is forbidden or nearly so: its Kane energy 2|p|²/m is under 0.01 eV. The first transition at that point whose mean Kane energy is 1 eV or more lies 1.76 eV higher.", "The polarisations' onsets lie close together: their spread, from where one reaches 1 per μm to where all do, is 0.04 eV.", "Up to 10 eV, the mean ε₂, smoothed by 0.1 eV, has peaks of 0.17 at 3.4 eV, 4.4 at 4.5 eV, 6.9 at 5.9 eV and 7.3 at 7.4 eV.", "Sunlight (AM1.5G) offers 1.8 mA/cm² above the band gap of 3.00 eV, of which a film 500 nm thick on a mirror, with no reflection at its front, absorbs 0.5 by direct transitions. With only the radiative loss of a perfect absorber with that gap, a film's efficiency would be 1.3%.", "The remaining notes are on the crystal's structure and ground state.", "The magnetic order is undecided, since the lowest states are too close to rank with confidence.", "The gap depends on the order: in r²SCAN+U and on the same k-points, another state, with opposed spins and no net moment, has a gap that is 0.07 eV wider."]}, "run_times": {"this_property": ["HSE06 single point with band energies, 2 runs (18 atoms, 48 k-points, bands at 4 k-points, spin-polarised): 99 s to 5.7 min each on 16 vCPUs.", "PBEsol+U single point, 2 runs (18 atoms, 12 k-points, spin-polarised): 13 s each on 4 vCPUs (Intel Xeon).", "PBEsol+U search for the lowest filling of the orbitals (18 atoms, 12 k-points, spin-polarised, light settings): 24 s on 4 vCPUs (Intel Xeon).", "r²SCAN+U single point with independent-particle optics, 2 runs (18 atoms, 196 k-points, spin-polarised): 17 s (1 k-point for the optics, 60 empty bands) and 9.2 min (89 empty bands, k·p interpolation between the k-points) on 16 vCPUs.", "Together these used 4.6 vCPU-hours."]}}